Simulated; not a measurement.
{"formula": "MgHf3Pd12", "space_group": "P4/mmm", "property": "electric field gradients and quadrupole couplings", "method": {"name": "r²SCAN", "program": "our DFT code", "known_error": "In our tests on 74 crystals, 83 quadrupole couplings of various elements lay typically 10% from the measured ones, and within 25% four times in five, though small ones can be far off."}, "notes": ["The gradients are for atoms at rest. Vzz is the tensor's principal value of largest size. A coupling is the size of eQVzz/h, for the isotope's tabulated quadrupole moment Q (Stone, IAEA, INDC(NDS)-0833, 2021). A site's number counts its element's sites in the structure's order.", "Spin–orbit coupling is left out, which can move the gradients at and beside Hf. In our tests it moved some heavy elements' by next to nothing, and Bi's in Bi₂Se₃ by over half."], "caution": "Some of these results are doubtful; see the notes after them.", "structure": {"cell": {"a": 3.973, "c": 15.878}, "sites": [["Mg", "1a", 0, 0, 0], ["Hf", "1b", 0, 0, 0.5], ["Hf", "2g", 0, 0, 0.2444], ["Pd", "1c", 0.5, 0.5, 0], ["Pd", "1d", 0.5, 0.5, 0.5], ["Pd", "2h", 0.5, 0.5, 0.2512], ["Pd", "4i", 0, 0.5, 0.1261], ["Pd", "4i", 0, 0.5, 0.3754]], "relaxed_in": "r²SCAN", "starting_structure": "a calculated one from the Alexandria database"}, "values": {"sites": {"Mg": {"Vzz_1e21_V_per_m2": 0.22, "asymmetry": 0.0, "Vzz_axis": "along c", "isotope": "25Mg", "quadrupole_coupling_size_MHz": 1.08, "highest_NQR_line_MHz": 0.324}, "Hf1": {"Vzz_1e21_V_per_m2": -0.13, "asymmetry": 0.0, "isotope": "177Hf", "quadrupole_coupling_size_MHz": 10.3, "highest_NQR_line_MHz": 2.2}, "Hf2": {"Vzz_1e21_V_per_m2": null}, "Pd1": {"Vzz_1e21_V_per_m2": -6.0, "asymmetry": 0.0, "isotope": "105Pd", "quadrupole_coupling_size_MHz": 95.7, "highest_NQR_line_MHz": 28.7}, "Pd2": {"Vzz_1e21_V_per_m2": -9.0, "asymmetry": 0.0, "isotope": "105Pd", "quadrupole_coupling_size_MHz": 144, "highest_NQR_line_MHz": 43.1}, "Pd3": {"Vzz_1e21_V_per_m2": -9.88, "asymmetry": 0.0, "isotope": "105Pd", "quadrupole_coupling_size_MHz": 158, "highest_NQR_line_MHz": 47.3}, "Pd4": {"Vzz_1e21_V_per_m2": -8.58, "asymmetry": 0.24, "isotope": "105Pd", "quadrupole_coupling_size_MHz": 137, "highest_NQR_line_MHz": 40.6}, "Pd5": {"Vzz_1e21_V_per_m2": -8.91, "asymmetry": 0.02, "isotope": "105Pd", "quadrupole_coupling_size_MHz": 142, "highest_NQR_line_MHz": 42.7}}}, "ground_state": {"method": "r²SCAN", "program": "our DFT code", "energy_above_hull_meV_per_atom": 0, "magnetic_order": "none"}, "notes_on_the_results": {"notes": ["In 10²¹ V/m², Vzz comes out as −0.44 (asymmetry 0.00) at Hf2. That isn't given as a value, since it changes much with the k-points.", "The gradient at Pd1, Pd2, Pd3, Pd4 and Pd5 is what is left of large parts that cancel. In our repeats of gradients over 0.3 × 10²¹ V/m² that passed our other checks, our DFT code's and VASP's sizes differed by over a quarter at 3 of 36 sites of Pd and 12 of 55 of Pt.", "At Hf1, Pd1, Pd2, Pd3, Pd4 and Pd5, a coarser mesh of k-points may change the gradient by up to a quarter, or by 0.04 × 10²¹ V/m² where it is small."]}, "run_times": {"this_property": ["Our DFT code, r²SCAN single point with electric field gradients (16 atoms, 768 k-points): 32 s on 16 vCPUs (Intel Xeon).", "Our DFT code, r²SCAN single point with electric field gradients (16 atoms, 392 k-points): 71 s on 4 vCPUs (Intel Xeon).", "Together these used 13 vCPU-minutes."]}}